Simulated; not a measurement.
{"formula": "CaCu2Al2", "space_group": "I4/mmm", "property": "plasma frequency and Fermi velocity", "method": {"name": "r²SCAN", "program": "The DFT code and BoltzTraP2 26.3.1", "known_error": "In our tests on 28 metals, its plasma frequencies missed the measured ones by 13% in the median and were mostly too high, most of all in the magnets Fe and FeSn, at 1.7 and 2.6 times the measured."}, "notes": ["BoltzTraP2 interpolated the bands from 525 irreducible k-points. The sums over the Fermi surface are at 300 K, without spin–orbit coupling. The plasma frequency is Drude's, unscreened. All electrons are taken to have one mean free path λ, which isn't calculated. Correlations that make electrons heavier are left out."], "values": {"plasma_frequency_eV": 6.54, "rms_fermi_velocity_1e5_m_per_s": 7.94, "resistivity_times_mean_free_path_1e-16_ohm_m2": 9.47, "lowest_plasma_frequency_eV": 5.65, "highest_plasma_frequency_eV": 6.94, "resistivity_times_mean_free_path_along_best_axis_1e-16_ohm_m2": 8.39, "resistivity_times_mean_free_path_along_worst_axis_1e-16_ohm_m2": 12.8}, "structure": {"cell": {"a": 4.076, "c": 10.654}, "sites": [["Ca", "2a", 0, 0, 0], ["Cu", "4e", 0, 0, 0.3839], ["Al", "4d", 0, 0.5, 0.25]], "relaxed_in": "r²SCAN", "starting_structure": "a calculated one from the Alexandria database"}, "ground_state": {"method": "r²SCAN", "program": "dft", "energy_above_hull_meV_per_atom": 45, "magnetic_order": "none"}, "notes_on_the_results": {"notes": ["The plasma frequency is 6.94 eV in the ab plane and 5.65 along c, with a root mean square of 6.54. On their own k-mesh, these sums have 0.46 states per eV and atom at the Fermi level.", "The resistivity times λ is 8.39 × 10⁻¹⁶ Ω m² in the ab plane and 12.8 along c, with a harmonic mean of 9.47."]}, "run_times": {"this_property": ["r²SCAN single point with band energies, 4 runs (5 atoms, 512 k-points): from 7 s (bands at 89 k-points) to 24 s (bands at 320 k-points) on 4 vCPUs (AMD EPYC), summing to 61 s.", "r²SCAN single point with band energies (5 atoms, 512 k-points, bands at 525 k-points): 5 s on 16 vCPUs (AMD EPYC).", "BoltzTraP2, band interpolation and Boltzmann transport, 3 runs (5 atoms, 5 bands): from 12 s (525 irreducible k-points) to 14 s (89 irreducible k-points) on 4 vCPUs (AMD EPYC), summing to 39 s.", "Together these used 8.0 vCPU-minutes."]}}